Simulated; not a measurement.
{"formula": "Pt2CuAl", "space_group": "P4/mmm", "property": "surface energy and work function", "of": {"face": "(0 0 1)", "terminations": ["CuAl, with 2 Pt at 1.75 Å beneath it as cut", "2 Pt, with CuAl at 1.75 Å beneath it as cut"]}, "method": {"name": "r²SCAN on a slab", "program": "dft", "known_error": "In our r²SCAN tests, work functions were 0.2 eV too low on average and up to 0.7 (37 faces of 16 crystals), and five elements' mean surface energies within 21% of measurement; compounds' are untested."}, "notes": ["The surface stress is rough: in our test on one face of a metal, it went from 0.8 to 1.9 N/m with the mesh and the thickness.", "The cut breaks 25.4 Pt–Al (2.64 Å) and 25.4 Pt–Cu (2.64 Å) bonds per nm², for the two new faces together.", "The slab's two sides differ, so its energy and stress are their means, and any pair of numbers is in the order of the terminations.", "The slab is bare and stoichiometric. A learned potential (PET-OMat) chose its cut and starting positions, from which r²SCAN relaxed it, with its middle held. A reconstruction may have been missed, and no other thickness was tried.", "The values leave out spin–orbit coupling.", "The remaining notes are on the crystal's structure and ground state.", "A real form can lie above another if it is made at high pressure or temperature. DFT can also misrank two forms, as r²SCAN puts rutile above anatase, and hcp Co above bcc."], "caution": "The crystal's structure or ground state is in some doubt; see the notes after the results.", "structure": {"cell": {"a": 3.966, "c": 3.497}, "sites": [["Pt", "2e", 0, 0.5, 0.5], ["Cu", "1a", 0, 0, 0], ["Al", "1c", 0.5, 0.5, 0]], "relaxed_in": "r²SCAN", "starting_structure": "a calculated one from the Materials Project", "slab": {"atoms": 16, "thickness_A": 14.0, "surface_cell": {"a": 3.97, "b": 3.97, "gamma": 90.0}}}, "values": {"mean_surface_energy_J_per_m2": 2.25, "work_function_eV": [4.07, 5.4], "mean_tensile_surface_stress_averaged_over_directions_N_per_m": 1.9, "outer_atoms_move_out_from_slab_middle_A": [{"Cu": 0.0, "Al": -0.12}, {"Pt": -0.08}]}, "ground_state": {"method": "r²SCAN", "program": "dft", "energy_above_hull_meV_per_atom": 12, "magnetic_order": "none"}, "notes_on_the_results": {"notes": ["Another cut of this face gives 2.2 J/m².", "Another cut of this face gives 2.07 J/m².", "The remaining notes are on the crystal's structure and ground state.", "The crystal lies 12 meV per atom above another structure of this formula, one from Alexandria in space group I4/mmm."]}, "run_times": {"this_property": ["The learned potential PET-OMat, first guess at the structure, which DFT may not use (4 atoms): 13 s on 4 vCPUs (AMD EPYC).", "The learned potential PET-OMat, screening and relaxations of candidate slabs, 3 runs (at most 112 atoms): from 25 s (1 face) to 2.8 min (13 faces) on 16 vCPUs, summing to 3.7 min.", "r²SCAN relaxation in a fixed cell, 5 runs (cell with vacuum): from 16 s (16 atoms, 100 k-points, 4 steps) to 46 s (32 atoms, 49 k-points, 4 steps) on 16 vCPUs (AMD EPYC), summing to 2.4 min.", "r²SCAN single point, 4 runs (cell with vacuum): from 34 s (28 atoms, 121 k-points) to 57 s (32 atoms, 100 k-points) on 16 vCPUs (AMD EPYC), summing to 2.9 min.", "r²SCAN single point, 5 runs: from 15 s (4 atoms, 3,724 k-points) to 47 s (16 atoms, 196 k-points, cell with vacuum) on 4 vCPUs (AMD EPYC), summing to 2.4 min.", "Together these used 2.6 vCPU-hours.", "These runs were for 5 cuts of its faces together."]}}